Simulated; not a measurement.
{"formula": "NbPd9Bi2", "space_group": "P4/mmm", "property": "electric field gradients and quadrupole couplings", "method": {"name": "r²SCAN", "program": "our DFT code", "known_error": "In our tests on 74 crystals, 83 quadrupole couplings of various elements lay typically 10% from the measured ones, and within 25% four times in five, though small ones can be far off."}, "notes": ["The gradients are for atoms at rest. Vzz is the tensor's principal value of largest size. A coupling is the size of eQVzz/h, for the isotope's tabulated quadrupole moment Q (Stone, IAEA, INDC(NDS)-0833, 2021, and for Bi arXiv:2503.19488). A site's number counts its element's sites in the structure's order. The gradients are calculated with harder PAW data than usual, which can change the gradients at elements other than Bi by about a tenth.", "Spin–orbit coupling is left out, which can move the gradients at and beside Bi. In our tests it moved some heavy elements' by next to nothing, and Bi's in Bi₂Se₃ by over half."], "caution": "Some of these results are doubtful; see the notes after them.", "structure": {"cell": {"a": 3.999, "c": 12.567}, "sites": [["Nb", "1a", 0, 0, 0], ["Pd", "1c", 0.5, 0.5, 0], ["Pd", "2e", 0, 0.5, 0.5], ["Pd", "2h", 0.5, 0.5, 0.3131], ["Pd", "4i", 0, 0.5, 0.1487], ["Bi", "2g", 0, 0, 0.3365]], "relaxed_in": "r²SCAN", "starting_structure": "a calculated one from the Alexandria database"}, "values": {"sites": {"Nb": {"Vzz_1e21_V_per_m2": 1.17, "asymmetry": 0.0, "isotope": "93Nb", "quadrupole_coupling_size_MHz": 9.02, "highest_NQR_line_MHz": 1.5}, "Pd1": {"Vzz_1e21_V_per_m2": -8.88, "asymmetry": 0.0, "isotope": "105Pd", "quadrupole_coupling_size_MHz": 142, "highest_NQR_line_MHz": 42.5}, "Pd2": {"Vzz_1e21_V_per_m2": -6.49, "asymmetry": 0.36, "isotope": "105Pd", "quadrupole_coupling_size_MHz": 104, "highest_NQR_line_MHz": 30.3}, "Pd3": {"Vzz_1e21_V_per_m2": -9.29, "asymmetry": 0.0, "isotope": "105Pd", "quadrupole_coupling_size_MHz": 148, "highest_NQR_line_MHz": 44.5}, "Pd4": {"Vzz_1e21_V_per_m2": -9.7, "asymmetry": 0.44, "isotope": "105Pd", "quadrupole_coupling_size_MHz": 155, "highest_NQR_line_MHz": 44.8}, "Bi": {"Vzz_1e21_V_per_m2": -2.4, "asymmetry": 0.0, "Vzz_axis": "along c", "isotope": "209Bi", "quadrupole_coupling_size_MHz": 24.5, "highest_NQR_line_MHz": 4.08}}}, "ground_state": {"method": "r²SCAN", "program": "our DFT code", "energy_above_hull_meV_per_atom": 35, "magnetic_order": "none"}, "notes_on_the_results": {"notes": ["At Bi, a coarser mesh of k-points changes the gradient by 5%.", "By Löwdin's projections, Bi's p orbital along the axis of Vzz holds 1.09 electrons, and the two across it 1.04 each on average. These counts move charge from anions to cations, so they compare only between sites with like neighbours, and to about 0.03 electron. In our tests an imbalance of under 0.2 electron followed the gradient poorly.", "The gradient at Pd1, Pd2, Pd3 and Pd4 is what is left of large parts that cancel. In our repeats of gradients over 0.3 × 10²¹ V/m² that passed our other checks, our DFT code's and VASP's sizes differed by over a quarter at 3 of 36 sites of Pd and 12 of 55 of Pt.", "At Nb, Pd1, Pd2, Pd3 and Pd4, a coarser mesh of k-points may change the gradient by up to a quarter, or by 0.04 × 10²¹ V/m² where it is small."]}, "run_times": {"this_property": ["Our DFT code, r²SCAN single point with electric field gradients (12 atoms, 968 k-points, 800 eV cutoff): 30 s on 16 vCPUs (AMD EPYC).", "Our DFT code, r²SCAN single point with electric field gradients (12 atoms, 486 k-points, 800 eV cutoff): 1.9 min on 4 vCPUs (Intel Xeon).", "Our DFT code, r²SCAN single point (12 atoms, 486 k-points): 34 s on 4 vCPUs (AMD EPYC).", "Together these used 18 vCPU-minutes."]}}